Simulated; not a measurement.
{"formula": "Cs3Y2ScSe6", "space_group": "C2/m", "property": "spin–orbit splittings at the band edges", "method": {"name": "r²SCAN with spin–orbit coupling", "program": "dft", "known_error": "In our tests on 11 semiconductors with no atom heavier than tellurium, r²SCAN's split-off energies were typically 5% under the measured ones (in Carrier and Wei, arXiv:cond-mat/0403409), while its gaps are usually too narrow, and its spin splittings have had only one test against measurement (Sakano et al., arXiv:1205.3005)."}, "notes": ["The bands, and so the gap, were made self-consistent with spin–orbit coupling, with no atom moved.", "The crystal has an inversion, which with time reversal keeps every level twofold, so no band's spins are split.", "Coordinates of k are in the reciprocal axes of the conventional cell.", "The remaining notes are on the crystal's structure and ground state.", "The gap in r²SCAN+rVV10 is typically 20 to 30% too narrow, by our tests."], "structure": {"cell": {"a": 7.186, "b": 12.448, "c": 8.627, "beta": 106.12}, "sites": [["Cs", "2a", 0, 0, 0], ["Cs", "4g", 0, 0.3302, 0], ["Y", "4h", 0, 0.1664, 0.5], ["Sc", "2d", 0, 0.5, 0.5], ["Se", "4i", 0.2402, 0, 0.6849], ["Se", "8j", 0.2219, 0.3393, 0.6834]], "relaxed_in": "r²SCAN+rVV10", "starting_structure": "a calculated one from the Alexandria database"}, "values": {"r²SCAN_gap_without_the_coupling_eV": 1.99, "r²SCAN_gap_with_the_coupling_eV": 1.86, "valence_top_at": "Γ", "conduction_bottom_at": "zone-boundary point k = (0, 1, 0)", "valence_split_off_energy_eV": 0.41, "valence_spin_splitting_meV": 0, "valence_spin_splitting_coefficient_α_eV_Å": 0, "conduction_spin_splitting_meV": 0, "conduction_spin_splitting_coefficient_α_eV_Å": 0}, "ground_state": {"method": "r²SCAN+rVV10", "program": "dft", "energy_above_hull_meV_per_atom": 7, "magnetic_order": "none"}, "notes_on_the_results": {"notes": ["Without the coupling, the valence edge at Γ has three levels within 214 meV. With it, the second pair of levels there lies 117 meV lower than the first, and the third 514 meV lower. That fits one threefold level which the crystal field has split, with a split-off energy of 415 meV, though the levels' orbitals weren't examined.", "Without the coupling, the conduction edge isn't a threefold level that lies clear of the other bands, so it gets no split-off energy."]}, "run_times": {"this_property": ["r²SCAN single point, 2 runs (12 atoms): 11 s (30 k-points) and 23 s (108 k-points) on 4 vCPUs (Intel Xeon).", "r²SCAN single point with band energies, 3 runs (12 atoms, 30 k-points): from 6 s (bands at 77 k-points) to 11 s (bands at 52 k-points) on 16 vCPUs, summing to 26 s.", "r²SCAN+SOC single point with band energies (12 atoms, 30 k-points, with a search for the band edges over many further k-points): 31 s on 16 vCPUs (Intel Xeon).", "Together these used 17 vCPU-minutes."]}}